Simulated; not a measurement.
{"formula": "Ga5Al4", "space_group": "I4/mmm", "property": "relaxed structure and formation energy", "method": {"name": "r²SCAN", "program": "dft", "known_error": "On alloys and other crystals with few anions or none in our tests, it missed measured formation enthalpies by 0.05 eV per atom and volumes by 1.5% on average. Its competing phases and elements may have used any of our builds. Put on one zero, their energies agreed within 0.13 meV per atom in nine of ten, but about one magnetic run in fifty ended in another state."}, "notes": ["A learned potential took the relaxation's first steps, and DFT finished it. No distortion of lower symmetry was looked for, except any that an order of spins or orbitals brings, so the crystal may be unstable against one.", "The hull is built from a list of measured and predicted phases of these elements, in the same method. Most of those were relaxed by a learned potential and then loosely by DFT, which in a few left the potential's cell as it was.", "The states at the Fermi level are averaged over about 0.1 eV.", "A label such as Ga1 counts that element's sites, in the structure's order.", "The formation energy is relative to α-Ga and fcc Al.", "Our list of phases has no other structure of this formula, so none was compared."], "caution": "Some of these results are doubtful; see the notes after them.", "structure": {"cell": {"a": 8.746, "c": 3.931}, "sites": [["Ga", "2a", 0, 0, 0], ["Ga", "8i", 0.3282, 0, 0], ["Al", "8h", 0.3336, 0.3336, 0]], "relaxed_in": "r²SCAN", "before_relaxation": {"source": "a calculated one from the Alexandria database", "space_group": "I4/mmm", "cell": {"a": 8.793, "c": 4.097}, "sites": [["Ga", "2a", 0, 0, 0], ["Ga", "8i", 0.3288, 0, 0], ["Al", "8h", 0.3324, 0.3324, 0]]}}, "values": {"formation_energy_eV_per_atom": 0.105, "energy_above_hull_meV_per_atom": 105, "cohesive_energy_eV_per_atom": 3.07, "band_gap_eV": 0.0, "states_at_fermi_level_per_eV_per_atom": 0.38, "unenhanced_sommerfeld_coefficient_mJ_per_K2_per_mol_of_atoms": 0.9, "density_g_per_cm3": 5.04, "volume_Å3_per_atom": 16.71, "magnetic_order": "none", "dimensions_of_bonding": 3, "is_polar": false, "nearest_neighbours_Å": {"Ga–Al": 2.83}, "neighbours": {"Ga1": "8 Al at 2.85 Å and 4 Ga at 2.87 Å [cuboctahedron]", "Ga2": "6 Al (4 at 2.83 and 2 at 2.92 Å) and 6 Ga (1 at 2.87, 4 at 2.89 and 1 at 3.00 Å) [cuboctahedron]", "Al": "8 Ga (4 at 2.83, 2 at 2.85 and 2 at 2.92 Å) and 4 Al (2 at 2.85 and 2 at 2.91 Å) [cuboctahedron]"}, "lowest_mixture_of_other_formulas": [{"formula": "Ga", "share_of_atoms": 0.556}, {"formula": "Al", "share_of_atoms": 0.444}], "energy_above_that_mixture_meV_per_atom": 105}, "notes_on_the_results": {"notes": ["In a separate calculation of its elastic constants at 0 K, a strain lowered the structure's energy, so it came out mechanically unstable. These values are for it undistorted.", "The relaxed crystal is itself among the listed phases, one from Alexandria.", "No moments survive from a start with parallel spins."]}, "run_times": {"relaxation_and_ground_state": ["The learned potential PET-MAD, first guess at the structure, which DFT may not use (9 atoms): 14 s on 4 vCPUs (AMD EPYC).", "r²SCAN single point, 4 runs (9 atoms): from 4 s (192 k-points, light settings) to 12 s (648 k-points) on 4 vCPUs (AMD EPYC), summing to 36 s.", "r²SCAN relaxation (9 atoms, 320 k-points, 7 steps): 10 s on 16 vCPUs (AMD EPYC).", "r²SCAN single point with band energies (9 atoms, 320 k-points, bands at 150 k-points): 7 s on 16 vCPUs (AMD EPYC).", "Together these used 7.9 vCPU-minutes."]}}